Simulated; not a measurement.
{"formula": "CdNp2F11", "space_group": "Ibam", "property": "plasma frequency and Fermi velocity", "method": {"name": "r²SCAN+U (U = 1 eV on Np)", "program": "The DFT code and BoltzTraP2 26.3.1", "known_error": "In our tests on 28 metals, its plasma frequencies missed the measured ones by 13% in the median and were mostly too high, most of all in the magnets Fe and FeSn, at 1.7 and 2.6 times the measured."}, "notes": ["BoltzTraP2 interpolated the bands from 1408 irreducible k-points. The sums over the Fermi surface are at 300 K, without spin–orbit coupling. The plasma frequency is Drude's, unscreened. All electrons are taken to have one mean free path λ, which isn't calculated. Correlations that make electrons heavier are left out.", "In reality an actinide's 5f bands are much changed by spin–orbit coupling and by correlation, which are left out, so these figures are only a rough guide wherever those bands reach the Fermi level.", "These figures depend on the U, and this method can leave a real Mott insulator metallic.", "These are the figures of the magnetic order that is given, and can change much with that order.", "The remaining notes are on the crystal's structure and ground state.", "The ground state's moments on neptunium are the spins alone, without the orbital moments that spin–orbit coupling brings. The real moments on neptunium, and their order, may be quite different, or they may vanish.", "r²SCAN+U can choose the wrong magnetic order, or give one to a crystal that really has none."], "caution": "The crystal's structure or ground state is in some doubt; see the notes after the results.", "structure": {"cell": {"a": 8.383, "b": 10.27, "c": 10.722}, "sites": [["Cd", "4a", 0, 0, 0.25], ["Np", "8j", 0.152, 0.3179, 0], ["F", "4d", 0.5, 0, 0], ["F", "8j", 0.1288, 0.711, 0], ["F", "16k", 0.0918, 0.1787, 0.1389], ["F", "16k", 0.2253, 0.073, 0.3627]], "relaxed_in": "r²SCAN+U (U = 1 eV on Np)", "starting_structure": "a calculated one from the Alexandria database"}, "values": {"plasma_frequency_eV": 0.64, "rms_fermi_velocity_1e5_m_per_s": 0.84, "resistivity_times_mean_free_path_1e-16_ohm_m2": 109, "lowest_plasma_frequency_eV": 0.25, "highest_plasma_frequency_eV": 0.98, "resistivity_times_mean_free_path_along_best_axis_1e-16_ohm_m2": 48.5, "resistivity_times_mean_free_path_along_worst_axis_1e-16_ohm_m2": 538, "spin_polarisation_of_current_percent": 100}, "ground_state": {"method": "r²SCAN+U", "program": "dft", "energy_above_hull_meV_per_atom": 70, "magnetic_order": "ferromagnetic", "kind_of_order_is_decided_in_this_method": false}, "notes_on_the_results": {"notes": ["The plasma frequency is 0.98 eV along a, 0.42 along b and 0.25 along c, with a root mean square of 0.64.", "The resistivity times λ is 48.5 × 10⁻¹⁶ Ω m² along a, 202 along b and 538 along c, with a harmonic mean of 109.", "The mean plasma frequency is 0.64 eV for the majority spin and 0.00 eV for the minority spin, which add in squares. In these sums the two spins have 0.36 and 0.00 states per eV and atom. With one relaxation time, the current's spin polarisation is 100%, in favour of the majority spin.", "The remaining notes are on the crystal's structure and ground state.", "The magnetic order is undecided, since the lowest states are too close to rank with confidence.", "The ground state's Fermi level lies about 0.3 eV above a gap of about 0.6 eV, with 2 electrons between them for every 28 atoms, and about 0.2 eV below a gap of about 1.1 eV, with 2 holes between them for every 28 atoms.", "The crystal comes out as a metal with its U, which suits insulators: a U favours moments, and an order of charges or orbitals that would open a gap can be missed."]}, "run_times": {"this_property": ["r²SCAN+U single point with band energies, 13 runs (28 atoms, 192 k-points, spin-polarised): from 93 s (bands at 38 k-points) to 13 min (bands at 320 k-points) on 16 vCPUs, summing to 81 min.", "BoltzTraP2, band interpolation and Boltzmann transport, 5 runs (28 atoms, 4 bands): from 2 s (200 irreducible k-points) to 9 s (1,408 irreducible k-points) on 4 vCPUs, summing to 21 s.", "Together these used 22 vCPU-hours."]}}